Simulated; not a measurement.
{"title": "Co-reactant's ligand exchange, on hydroxylated hexagonal La₂O₃(0001), with 10.0 OH per nm²: first HfCp(NMe₂)₃ binds at O–H and loses NMe₂ as HNMe₂; and in this step H₂O replaces the grafted group's NMe₂ with OH, releasing HNMe₂", "sort": "co-reactant's ligand exchange", "process": "Steps of this sort occur in a co-reactant's half-cycle of atomic layer deposition. These molecules and this surface are one of many combinations that were calculated for comparison, and need not be a working process.", "equation": "O–Hf(C₅H₅)(NMe₂)₂* + H₂O → O–Hf(C₅H₅)(NMe₂)(OH)* + HNMe₂", "notation": "A star marks what is bound to the surface. The atoms before a grafted atom count the surface's hydrogens that its ligands have taken, and it may be bonded to more. Cp is cyclopentadienyl and NMe₂ is dimethylamido.", "surface": "hydroxylated hexagonal La₂O₃(0001), with 10.0 OH per nm², carrying the product of O–H* + HfCp(NMe₂)₃ → O–Hf(C₅H₅)(NMe₂)₂* + HNMe₂. Its Hf atom is bonded to one O and one OH of the face's own", "molecules": ["HfCp(NMe₂)₃, (cyclopentadienyl)tris(dimethylamido)hafnium", "H₂O, water", "HNMe₂, dimethylamine"], "series": [{"series": "on several surfaces: first HfCp(NMe₂)₃ binds at X–H and loses NMe₂ as HNMe₂; and in this step H₂O replaces the grafted group's NMe₂ with OH, releasing HNMe₂", "what_changes": "the surface", "here": "hydroxylated hexagonal La₂O₃(0001), with 10.0 OH per nm²"}, {"series": "on hydroxylated hexagonal La₂O₃(0001), with 10.0 OH per nm²: first M(C₅H₅)(NMe₂)₃ binds at O–H and loses NMe₂ as HNMe₂; and in this step H₂O replaces the grafted group's NMe₂ with OH, releasing HNMe₂", "what_changes": "the central atom M", "here": "Hf"}, {"series": "on hydroxylated hexagonal La₂O₃(0001), with 10.0 OH per nm²: first a precursor of Hf binds at O–H and loses NMe₂ as HNMe₂; and in this step H₂O replaces the grafted group's NMe₂ with OH, releasing HNMe₂", "what_changes": "the rest of the precursor", "here": "HfCp(NMe₂)₃"}], "method": {"slab": "The slab was cut from the bulk crystal, with 2 layers of five planes, of which the lowest is held. Water was split on it, at places that were sought with the learned potential PET-MAD and ranked in r²SCAN+rVV10. Its top layer is an oxyhydroxide, with one OH in twelve buried. Its back is bare and relaxed. The cell has r²SCAN+rVV10's own lattice constants. The ending has many forms. This is the lowest that a search found in this cell, and an adsorbate may bring about a lower one. For this record DFT relaxed all but the 45 held atoms of the slab's 136 (HfLa₃₆C₉H₂₈N₂O₆₀), in a periodic cell of 11.79 by 11.79 Å at 120° (1.20 nm²) that is 30 Å high.", "dft": "Plane-wave PAW DFT in our DFT code, with a cutoff of 540 eV (around which the plane waves fade out), the Γ point alone, Gaussian smearing of 0.01 eV and a dipole correction. Each gas is one molecule in a box, at the same cutoff. Structures were converged on r²SCAN+rVV10's own forces, to 0.03 eV/Å unless a doubt says otherwise, by our optimiser, in which a learned potential only chooses the next point. Each energy is then a single point with a search for lower electronic states, magnetic ones included. The values in HSE06-D3(BJ), rev-vdW-DF2, RPBE and ωB97M-V are such single points on r²SCAN+rVV10's structures, and not those methods' own minima or saddles. RPBE has no dispersion term, so can put a state that dispersion binds, as it does a large adsorbed molecule, far too high.", "search": "Paths were searched with the potential PET-MAD (PET-MAD-S 1.6, learned from r²SCAN without spin), with D3(BJ) added. From 8 choices of reacting atoms it relaxed 221 poses with the bonds half made, tried to climb from 33 of them to saddles, and drove the bonds from 20 other starts, and found 24 paths, repeats included. The choices were of these sorts: at the grafted Hf, with the molecule's hydrogen going straight to the NMe₂; at the grafted Hf, with the molecule's proton passed on by an OH bonded to three La; at the grafted Hf, with the molecule's proton passed on by an OH bonded to one Hf and two La. A second learned potential made 166 further searches for saddles and relaxed 200 poses of the adsorbed gas. 4 of the lowest paths were then tried in DFT. The record gives one that runs downhill from the gas if there is one, and otherwise the lowest, preferring those without side reactions. Each saddle has a negative curvature in DFT, and was followed down on both sides. A lower path, or another reaction altogether, may exist. Any barrier between the gas and the path's start wasn't searched for in DFT.", "zero_point_terms": "They are harmonic, from the vibrations of 13 atoms at and around the reacting bonds, with all the others held. Each is for r²SCAN+rVV10's own states, and needn't suit a method whose value is between others.", "warnings": "The optimiser's points go through the program's interface for dynamics, which can warn of a trajectory's energy whenever the search jumps to an unrelated structure. A real change of electronic state at a given structure shows against its single point, and is then listed as a doubt."}, "known_errors": ["This sort of step missed our check against measurements. Against 4 measured apparent activation energies, of silanes with silica's OH and of water with Al–CH₃, with zero-point terms added, r²SCAN+rVV10 was off by 0.27 eV on average (31% of their mean size), and too low in 2. On the same structures the error was 0.26 eV (30%) in HSE06-D3(BJ), 0.28 eV (33%) in rev-vdW-DF2, 0.48 eV (56%) in RPBE. Of 5 differences over 0.3 eV between those cases, r²SCAN+rVV10 had the right sign in 3, and was off by 0.45 eV (55%) on average. One reference was measured in supercritical CO₂, and one is our slope through two measured rates. No barrier of a metal precursor, or on a nitride, was checked. As a rough test of energies, one molecule's ligand exchanges in r²SCAN+rVV10 released this share of a whole cycle's measured heat, which includes the film's condensation: 72% for Al₂O₃.", "In 97 random steps of this kind, searched with one potential, a second search with twice the tries found a path more than 0.1 eV lower, or one with no barrier, in 16, where barriers averaged 0.9 eV. Three slower ones hadn't ended, and neither search can find a mechanism that wasn't among its routes.", "On our structures, mostly of non-metals, VASP's single points repeated 133 of r²SCAN+rVV10's barriers to 0.008 eV on average (1% of their mean size), and 159 reaction energies to 0.012 eV (1%). A finer k-mesh moved such values by under 0.01 eV on average (under 1%), and by 0.17 eV at most.", "Energies are electronic ones, extrapolated to no smearing, with no zero-point, thermal or entropy terms and no spin–orbit coupling. They hold for this slab and coverage, and the slab's size wasn't varied for this case."], "doubts": ["Some of these results are doubtful; see the notes after them."], "reacting_bonds": {"site_and_mechanism": "at the grafted Hf, with the molecule's hydrogen going straight to the NMe₂", "bonds_to_form": ["H138–N120", "Hf108–O137"], "bonds_to_break": ["O137–H138"], "bonds_free_to_break_or_stay": ["Hf108–N120"]}, "outcome": "Two saddles were found on the path.", "values": [{"quantity": "barrier", "definition": "The energy of saddle 2 less that of the adsorbed complex. It's the path's largest rise from a minimum to a later saddle. The path itself starts 0.13 eV above the latter, and no barrier between those two was calculated. In ωB97M-V, another of the path's saddles or minima gives a larger value, which is the one given.", "eV": {"r²SCAN+rVV10": 0.22, "HSE06-D3(BJ)": 0.27, "rev-vdW-DF2": 0.22, "RPBE": 0.31, "ωB97M-V": 0.25}, "agreement": "The slab's 4 methods with dispersion span 0.05 eV, or 23% of r²SCAN+rVV10's value.", "zero_point_term_to_add_eV": {"r²SCAN+rVV10": 0.06}}, {"quantity": "saddle's energy from the gas", "definition": "The energy of saddle 2 less that of the reactants apart. It's negative where the saddle lies below the gas's level. In ωB97M-V, another of the path's saddles or minima gives a larger value, which is the one given.", "eV": {"r²SCAN+rVV10": -0.62, "HSE06-D3(BJ)": -0.47, "rev-vdW-DF2": -0.5, "RPBE": -0.01, "ωB97M-V": -0.53}, "agreement": "The slab's 4 methods with dispersion agree on the sign, and span 0.15 eV, or 24% of r²SCAN+rVV10's value.", "zero_point_term_to_add_eV": {"r²SCAN+rVV10": 0.15}}, {"quantity": "reverse barrier", "definition": "The energy of saddle 1 less that of intermediate 1. It's the largest such rise on the way back from the path's end.", "eV": {"r²SCAN+rVV10": 0.14, "HSE06-D3(BJ)": 0.16, "rev-vdW-DF2": 0.14, "RPBE": 0.13, "ωB97M-V": 0.21}, "agreement": "The slab's 4 methods with dispersion span 0.07 eV, or 50% of r²SCAN+rVV10's value.", "zero_point_term_to_add_eV": {"r²SCAN+rVV10": -0.14}}, {"quantity": "adsorption energy", "definition": "The energy of the adsorbed complex less that of the reactants apart. It's negative where the gas binds. The value includes a change of the surface's own, in which La75–O101 parted. Only places near the reacting sites were searched.", "eV": {"r²SCAN+rVV10": -0.84, "HSE06-D3(BJ)": -0.73, "rev-vdW-DF2": -0.72, "RPBE": -0.32, "ωB97M-V": -0.78}, "agreement": "The slab's 4 methods with dispersion agree on the sign, and span 0.12 eV, or 14% of r²SCAN+rVV10's value. RPBE, without dispersion, has the same sign as r²SCAN+rVV10.", "zero_point_term_to_add_eV": {"r²SCAN+rVV10": 0.09}}, {"quantity": "reaction energy", "definition": "The energy of the products apart less that of the reactants apart. It's negative where the step releases energy. The surface after was relaxed from this path's end, and may not be in its lowest form.", "eV": {"r²SCAN+rVV10": -1.34, "HSE06-D3(BJ)": -1.26, "rev-vdW-DF2": -1.23, "RPBE": -1.61, "ωB97M-V": -1.38}, "agreement": "The slab's 4 methods with dispersion agree on the sign, and span 0.15 eV, or 11% of r²SCAN+rVV10's value. RPBE, without dispersion, has the same sign as r²SCAN+rVV10.", "zero_point_term_to_add_eV": {"r²SCAN+rVV10": 0.07}}, {"quantity": "reaction energy before anything leaves", "definition": "The energy of the path's end less that of the reactants apart.", "eV": {"r²SCAN+rVV10": -0.63, "HSE06-D3(BJ)": -0.48, "rev-vdW-DF2": -0.51, "RPBE": -0.06, "ωB97M-V": -0.64}, "agreement": "The slab's 4 methods with dispersion agree on the sign, and span 0.16 eV, or 25% of r²SCAN+rVV10's value. RPBE, without dispersion, has the same sign as r²SCAN+rVV10.", "zero_point_term_to_add_eV": {"r²SCAN+rVV10": 0.16}}, {"quantity": "desorption energy of what leaves", "definition": "The energy of the products apart less that of the path's end. It includes the surface's relaxation afterwards, and no barrier to it was searched for.", "eV": {"r²SCAN+rVV10": -0.71, "HSE06-D3(BJ)": -0.78, "rev-vdW-DF2": -0.72, "RPBE": -1.55, "ωB97M-V": -0.74}, "agreement": "The slab's 4 methods with dispersion agree on the sign, and span 0.07 eV, or 10% of r²SCAN+rVV10's value. RPBE, without dispersion, has the same sign as r²SCAN+rVV10.", "zero_point_term_to_add_eV": {"r²SCAN+rVV10": -0.09}}], "notes": ["A separate search over sites and conformers found no product of this equation alone that lies more than 0.05 eV below this path's.", "No rate is given, since the barrier or the vibrations that were calculated don't support one."], "states": {"about": "All of these are r²SCAN+rVV10's, unless a key names another method. An atom's number is its place in the cell, and a bonded neighbour is any atom within about 1.3 times the sum of the covalent radii, which at a saddle can be a mere contact. Energies count from the surface before the step, with any arriving gas far away. An imaginary wavenumber is from DFT's curvature along a direction that the optimiser's model gave, so its size is a lower limit. Stiff vibrations are the harmonic ones above 1300 cm⁻¹, of the atoms around the reacting bonds alone. A slab's gap and edges are those of the whole thin slab at its k-points, surface states and underside included, so they aren't the material's own. Where a molecule has no bound empty level, its LUMO is a state of its box. The dipole is the whole cell's, and is positive where its positive end is on top.", "in_order": [{"state": "the surface before the step", "is": "a minimum", "lengths_Å": {"Hf108–N120": 2.16}, "bonded_neighbours_Å": {"Hf108": "O86 1.98, O93 2.18, N120 2.16, N129 2.19, C111 2.54, C110 2.56, C112 2.56, C109 2.58, C113 2.58", "N120": "C121 1.45, C119 1.45, Hf108 2.16"}, "bader_charges_e": {"Hf108": 2.49, "N120": -1.23}, "gap_eV": {"r²SCAN+rVV10": 3.49, "HSE06-D3(BJ)": 4.14}, "band_edges_from_the_vacuum_eV": {"r²SCAN+rVV10": {"highest_filled": -4.66, "lowest_empty": -1.16}, "HSE06-D3(BJ)": {"highest_filled": -5.21, "lowest_empty": -1.07}}, "dipole_e_Å": 0.31}, {"state": "the arriving gas", "is": "a molecule of H₂O", "lengths_Å": {"O137–H138": 0.96}, "stiff_vibrations_per_cm": [1642, 3811, 3913], "bonded_neighbours_Å": {"O137": "H138 0.96, H139 0.96", "H138": "O137 0.96"}, "bader_charges_e": {"O137": -1.13, "H138": 0.57}, "homo_lumo_gap_eV": {"r²SCAN+rVV10": 7.22, "HSE06-D3(BJ)": 7.97}}, {"state": "the adsorbed complex", "is": "a minimum off the path, the lowest that was found with the gas whole, which may lie at another site", "energy_eV": -0.84, "lengths_Å": {"O137–H138": 0.98, "O137–La75": 2.76, "O137–La81": 2.86}, "bonded_neighbours_Å": {"La75": "O82 2.29, O69 2.43, O89 2.47, O70 2.48, O87 2.62, O91 2.72, O137 2.76", "La81": "8 O at 2.35 to 2.86", "O137": "H138 0.98, H139 1.04, La75 2.76, La81 2.86", "H138": "O137 0.98"}, "bader_charges_e": {"La75": 2.15, "La81": 2.13, "O137": -1.28, "H138": 0.59, "sum over the atoms from the gas": -0.09}, "gap_eV": {"r²SCAN+rVV10": 3.57, "HSE06-D3(BJ)": 4.28}, "dipole_e_Å": 0.41, "other_bonds_since_the_reactants": "La75–O137 and La81–O137 formed, and La75–O101 parted"}, {"state": "the path's start", "is": "a minimum", "energy_eV": -0.71, "lengths_Å": {"H138–N120": 1.7, "Hf108–O137": 3.73, "O137–H138": 1.02, "Hf108–N120": 2.2}, "other_bonds_since_the_reactants": "La75–O101 parted"}, {"state": "saddle 1", "is": "a saddle", "energy_eV": -0.63, "lengths_Å": {"H138–N120": 1.32, "Hf108–O137": 3.52, "O137–H138": 1.21, "Hf108–N120": 2.29}, "angles_deg": {"O137–H138–N120": 172, "Hf108–N120–H138": 92, "H138–O137–Hf108": 39, "N120–Hf108–O137": 46}, "imaginary_wavenumber_per_cm": 694, "bonded_neighbours_Å": {"Hf108": "O86 1.96, O93 2.11, N129 2.14, N120 2.29, C109 2.56, C113 2.57, C110 2.59, C112 2.62, C111 2.63", "N120": "H138 1.32, C121 1.46, C119 1.47, Hf108 2.29", "O137": "H139 0.96, H138 1.21", "H138": "O137 1.21, N120 1.32"}, "bader_charges_e": {"Hf108": 2.48, "N120": -1.2, "O137": -1.24, "H138": 0.55}, "gap_eV": {"r²SCAN+rVV10": 3.73, "HSE06-D3(BJ)": 4.39}, "dipole_e_Å": 0.49, "other_bonds_since_the_reactants": "La75–O101 parted"}, {"state": "intermediate 1", "is": "a minimum", "energy_eV": -0.78, "lengths_Å": {"H138–N120": 1.06, "Hf108–O137": 3.6, "O137–H138": 1.73, "Hf108–N120": 2.43}, "bonded_neighbours_Å": {"Hf108": "O86 1.94, O93 2.07, N129 2.13, N120 2.43, C109 2.54, C113 2.57, C110 2.58, C111 2.63, C112 2.63", "N120": "H138 1.06, C121 1.47, C119 1.48, Hf108 2.43", "O137": "H139 0.96, La77 2.75", "H138": "N120 1.06"}, "bader_charges_e": {"Hf108": 2.48, "N120": -1.15, "O137": -1.27, "H138": 0.47}, "gap_eV": {"r²SCAN+rVV10": 3.68, "HSE06-D3(BJ)": 4.45}, "dipole_e_Å": 0.58, "other_bonds_since_the_reactants": "La77–O137 formed, and La75–O101 parted"}, {"state": "saddle 2", "is": "a saddle", "energy_eV": -0.62, "lengths_Å": {"H138–N120": 1.04, "Hf108–O137": 2.64, "O137–H138": 1.7, "Hf108–N120": 2.49}, "angles_deg": {"O137–H138–N120": 149, "Hf108–N120–H138": 79, "H138–O137–Hf108": 67, "N120–Hf108–O137": 62}, "imaginary_wavenumber_per_cm": 55, "bonded_neighbours_Å": {"Hf108": "O86 1.96, O93 2.10, O137 2.64, N129 2.19, N120 2.49, C109 2.60, C110 2.61, C111 2.63, C113 2.64, C112 2.66", "N120": "H138 1.04, C121 1.46, C119 1.47, Hf108 2.49", "O137": "H139 0.96, Hf108 2.64, La77 2.80", "H138": "N120 1.04"}, "bader_charges_e": {"Hf108": 2.51, "N120": -1.15, "O137": -1.26, "H138": 0.46}, "gap_eV": {"r²SCAN+rVV10": 3.54, "HSE06-D3(BJ)": 4.16}, "dipole_e_Å": 0.49, "other_bonds_since_the_reactants": "La77–O137 formed, and La75–O101 parted"}, {"state": "the path's end", "is": "a minimum", "energy_eV": -0.63, "lengths_Å": {"H138–N120": 1.03, "Hf108–O137": 2.4, "O137–H138": 1.76, "Hf108–N120": 2.55}, "bonded_neighbours_Å": {"Hf108": "O86 1.97, O93 2.11, O137 2.40, N129 2.22, N120 2.55, C109 2.61, C110 2.64, C113 2.65, C111 2.65, C112 2.67", "N120": "H138 1.03, C121 1.46, C119 1.47, Hf108 2.55", "O137": "H139 0.96, Hf108 2.40, La77 2.87", "H138": "N120 1.03"}, "bader_charges_e": {"Hf108": 2.52, "N120": -1.14, "O137": -1.26, "H138": 0.44}, "gap_eV": {"r²SCAN+rVV10": 3.42, "HSE06-D3(BJ)": 4.03}, "dipole_e_Å": 0.46, "other_bonds_since_the_reactants": "La77–O137 formed, and La75–O101 parted"}, {"state": "the surface after the step", "is": "a minimum", "lengths_Å": {"Hf108–O137": 2.12}, "stiff_vibrations_per_cm": [3854], "bonded_neighbours_Å": {"Hf108": "O86 2.01, O137 2.12, O93 2.14, O100 2.29, N129 2.22, C109 2.61, C113 2.62, C110 2.65, C112 2.66, C111 2.68", "O137": "H139 0.96, Hf108 2.12, La77 2.73"}, "bader_charges_e": {"Hf108": 2.58, "O137": -1.28}, "gap_eV": {"r²SCAN+rVV10": 3.51, "HSE06-D3(BJ)": 4.15}, "band_edges_from_the_vacuum_eV": {"r²SCAN+rVV10": {"highest_filled": -4.8, "lowest_empty": -1.29}, "HSE06-D3(BJ)": {"highest_filled": -5.37, "lowest_empty": -1.22}}, "dipole_e_Å": 0.34, "other_bonds_since_the_reactants": "La77–O86, La77–O137, La81–N129 and O100–Hf108 formed, and O65–La81, La75–O101, La77–O100 and La78–O93 parted"}, {"state": "the leaving gas", "is": "a molecule of C₂H₇N", "lengths_Å": {"H138–N120": 1.01}, "bonded_neighbours_Å": {"N120": "H138 1.01, C119 1.45, C121 1.45", "H138": "N120 1.01"}, "bader_charges_e": {"N120": -1.03, "H138": 0.34}, "homo_lumo_gap_eV": {"r²SCAN+rVV10": 5.15, "HSE06-D3(BJ)": 5.6}}]}, "structures": {"about": "Positions in Å of the reacting groups and the atoms that hold them, with the vacuum along +z. The slab is periodic in its plane, so two bonded atoms may be printed a cell apart. The minima and saddles are r²SCAN+rVV10's.", "the path's start": "La77 5.90 7.82 15.76; Hf108 3.11 9.78 18.99; C119 5.41 11.01 20.98; N120 5.05 10.60 19.63; C121 5.93 11.32 18.72; H122 6.34 10.52 21.32; H123 5.60 12.09 21.04; H124 4.63 10.79 21.71; H125 6.99 11.21 19.02; H126 5.84 10.90 17.72; H127 5.72 12.40 18.68; O137 6.56 8.38 19.24; H138 5.91 9.14 19.43; H139 6.90 8.12 20.11", "saddle 1": "La77 5.90 7.81 15.79; Hf108 3.07 9.72 18.95; C119 5.60 10.81 20.91; N120 5.16 10.44 19.56; C121 5.94 11.25 18.63; H122 6.51 10.27 21.20; H123 5.83 11.88 20.97; H124 4.83 10.62 21.66; H125 7.01 11.22 18.88; H126 5.83 10.83 17.62; H127 5.63 12.31 18.61; O137 6.28 8.28 18.88; H138 5.71 9.27 19.28; H139 6.51 7.78 19.67", "saddle 2": "La77 5.87 7.85 15.83; Hf108 3.33 9.47 18.90; C119 5.85 10.87 21.05; N120 5.45 10.52 19.68; C121 6.14 11.39 18.73; H122 6.88 10.54 21.25; H123 5.82 11.95 21.18; H124 5.18 10.43 21.78; H125 7.23 11.42 18.93; H126 5.99 10.99 17.73; H127 5.76 12.41 18.76; O137 5.56 8.10 18.60; H138 5.78 9.55 19.45; H139 5.81 7.46 19.27", "the path's end": "La77 5.87 7.87 15.84; Hf108 3.39 9.43 18.90; C119 5.88 10.94 21.11; N120 5.51 10.57 19.74; C121 6.19 11.44 18.78; H122 6.94 10.73 21.30; H123 5.73 12.01 21.26; H124 5.27 10.41 21.83; H125 7.28 11.47 18.96; H126 6.02 11.03 17.78; H127 5.81 12.46 18.82; O137 5.41 8.16 18.66; H138 5.85 9.62 19.54; H139 5.64 7.54 19.36"}, "notes_on_the_results": {"doubts": ["What leaves is still bonded at the path's end (Hf108–N120), yet its leaving costs little or nothing. The surface's rearrangement afterwards probably hides that cost, so the desorption energy and the largest rise may be far too low.", "By the surface after the step, La75–O101 parted too. The equation doesn't show that, and the energies include it.", "In the adsorbed complex, from which the barrier counts, the gas is bonded to La75 and La81 and not to the reacting site. By the saddle that hold has given way to La77–O137, and the value includes that change."]}, "run_times": ["search for the lowest product with the learned potential PET-MAD and D3(BJ), 2 runs (139 to 146 atoms): 543 to 1,062 s each on 16 vCPUs (AMD EPYC).", "first guesses at the step's saddles with the learned potential PET-MAD and D3(BJ), 2 runs (139 to 146 atoms): 710 to 926 s each on 16 vCPUs (AMD EPYC).", "relaxations with a learned potential, and not DFT, 3 runs (129 to 139 atoms): 39 to 63 s each on one shared H100.", "checks of the proposed structures with the learned potential PET-MAD and D3(BJ), 3 runs (139 to 146 atoms): 108 to 616 s each on 8 vCPUs (AMD EPYC).", "r²SCAN+rVV10 relaxation in our DFT code, with the learned potential PET-MAD choosing the steps, 16 runs (108 to 139 atoms): 58 to 268 s each on 16 vCPUs (AMD EPYC, Intel Xeon).", "r²SCAN+rVV10 single point in our DFT code, with a search for lower electronic states, 21 runs (108 to 139 atoms): 65 to 359 s each on 16 vCPUs (AMD EPYC, AMD EPYC 9755, Intel Xeon).", "r²SCAN+rVV10 relaxation of a molecule in our DFT code, with the learned potential PET-MAD choosing the steps (38 atoms): 103 s on 16 vCPUs (AMD EPYC).", "r²SCAN+rVV10 single point of a molecule in our DFT code, with a search for lower electronic states (38 atoms): 48 s on 16 vCPUs (AMD EPYC).", "search for the step's paths with the learned potential PET-MAD and D3(BJ) (139 atoms): 7,274 s on 16 vCPUs (Intel Xeon).", "searches for saddles and their ends with a learned potential, and not DFT, 3 runs (139 atoms): 25 to 764 s each on one shared H100.", "turning groups about their bonds, with no energies: 3 s on 4 vCPUs (AMD EPYC).", "r²SCAN+rVV10 relaxation of a molecule in our DFT code, with the learned potential PET-MAD choosing the steps, 3 runs (3 to 10 atoms): 12 to 36 s each on 8 vCPUs (AMD EPYC).", "r²SCAN+rVV10 single point of a molecule in our DFT code, with a search for lower electronic states, 3 runs (3 to 10 atoms): 15 to 50 s each on 8 vCPUs (AMD EPYC).", "r²SCAN+rVV10 search for saddles and their ends in our DFT code, with the learned potential PET-MAD choosing the steps (139 atoms): 2,651 s on 16 vCPUs (AMD EPYC).", "rev-vdW-DF2 single point of a molecule in our DFT code, with a search for lower electronic states, 2 runs (3 to 10 atoms): 11 to 71 s each on 8 vCPUs (AMD EPYC, Intel Xeon).", "RPBE single point of a molecule in our DFT code, with a search for lower electronic states, 2 runs (3 to 10 atoms): 6 to 17 s each on 8 vCPUs (AMD EPYC, Intel Xeon).", "HSE06-D3(BJ) single point of a molecule in our DFT code, with a search for lower electronic states, 2 runs (3 to 10 atoms): 12 to 53 s each on 8 vCPUs (AMD EPYC, Intel Xeon).", "ωB97M-V single point of a molecule in our DFT code, with a search for lower electronic states, 2 runs (3 to 10 atoms): 34 to 208 s each on 8 vCPUs (AMD EPYC, Intel Xeon).", "rev-vdW-DF2 single point in our DFT code, with a search for lower electronic states, 2 runs (136 to 139 atoms): 75 to 99 s each on 16 vCPUs (AMD EPYC).", "RPBE single point in our DFT code, with a search for lower electronic states, 2 runs (136 to 139 atoms): 54 to 76 s each on 16 vCPUs (AMD EPYC).", "HSE06-D3(BJ) single point in our DFT code, with a search for lower electronic states (136 atoms): 204 s on 16 vCPUs (AMD EPYC).", "ωB97M-V single point in our DFT code, with a search for lower electronic states (136 atoms): 1,694 s on 16 vCPUs (Intel Xeon).", "rev-vdW-DF2 single points on 5 structures in our DFT code, with a search for lower electronic states (139 atoms): 353 s on 16 vCPUs (AMD EPYC).", "RPBE single points on 5 structures in our DFT code, with a search for lower electronic states (139 atoms): 544 s on 16 vCPUs (Intel Xeon).", "HSE06-D3(BJ) single points on 5 structures in our DFT code, with a search for lower electronic states (139 atoms): 95 s on one H100.", "ωB97M-V single points on 5 structures in our DFT code, with a search for lower electronic states (139 atoms): 198 s on one H100.", "r²SCAN+rVV10 force constants by finite differences in our DFT code, 7 runs (129 to 139 atoms): 198 to 2,510 s each on 16 vCPUs (AMD EPYC, Intel Xeon).", "r²SCAN+rVV10 force constants by finite differences in our DFT code, 2 runs (3 to 10 atoms): 35 to 713 s each on 8 vCPUs (AMD EPYC, Intel Xeon).", "HSE06-D3(BJ) single point in our DFT code, with a search for lower electronic states (139 atoms): 23 s on one H100.", "ωB97M-V single point in our DFT code, with a search for lower electronic states (139 atoms): 33 s on one H100."]}